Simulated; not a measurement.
{"formula": "Y2VIr3", "space_group": "R-3m", "property": "relaxed structure and formation energy", "method": {"name": "r²SCAN", "program": "dft", "known_error": "On alloys and other crystals with few anions or none in our tests, it missed measured formation enthalpies by 0.05 eV per atom and volumes by 1.5% on average. Its competing phases and elements may have used any of our builds. Put on one zero, their energies agreed within 0.13 meV per atom in nine of ten, but about one magnetic run in fifty ended in another state."}, "notes": ["A learned potential took the relaxation's first steps, and DFT finished it. No distortion of lower symmetry was looked for, except any that an order of spins or orbitals brings, so the crystal may be unstable against one.", "The values with spin–orbit coupling rest on a further run, with no atom moved. All the others leave it out.", "The hull is built from a list of measured and predicted phases of these elements, in the same method. Most of those were relaxed by a learned potential and then loosely by DFT, which in a few left the potential's cell as it was.", "In our tests the cohesive energies of 22 transition metals missed by 0.4 eV per atom on average, and a compound carries its elements' errors in proportion.", "The states at the Fermi level are averaged over about 0.1 eV.", "The formation energy is relative to hcp Y (ferromagnetic in r²SCAN, unlike the real metal; the moments lower that metal by about 40 meV per Y atom), bcc V and fcc Ir.", "Our list of phases has no other structure of this formula, so none was compared."], "structure": {"cell": {"a": 5.555, "c": 11.942}, "sites": [["Y", "6c", 0, 0, 0.373], ["V", "3a", 0, 0, 0], ["Ir", "9d", 0.5, 0, 0.5]], "relaxed_in": "r²SCAN", "before_relaxation": {"source": "a guess, made by putting other elements into another crystal's structure, and relaxing or resizing it with learned potentials", "space_group": "R-3m", "cell": {"a": 5.537, "c": 11.998}, "sites": [["Y", "6c", 0, 0, 0.3737], ["V", "3a", 0, 0, 0], ["Ir", "9d", 0.5, 0, 0.5]]}}, "values": {"formation_energy_eV_per_atom": -0.88, "energy_above_hull_meV_per_atom": 0, "cohesive_energy_eV_per_atom": 6.59, "band_gap_eV": 0.0, "states_at_fermi_level_per_eV_per_atom": 0.56, "unenhanced_sommerfeld_coefficient_mJ_per_K2_per_mol_of_atoms": 1.32, "density_g_per_cm3": 12.57, "volume_Å3_per_atom": 17.73, "magnetic_order": "none", "formation_energy_with_spin_orbit_eV_per_atom": -0.879, "band_gap_with_spin_orbit_eV": 0.0, "states_at_fermi_level_with_spin_orbit_per_eV_per_atom": 0.59, "dimensions_of_bonding": 3, "is_polar": false, "nearest_neighbours_Å": {"V–Ir": 2.56, "Y–Ir": 2.94}, "neighbours": {"Y": "9 Ir (3 at 2.94 and 6 at 3.16 Å), 4 Y (1 at 3.03 and 3 at 3.34 Å) and 3 V at 3.24 Å", "V": "6 Ir at 2.56 Å and 6 Y at 3.24 Å [icosahedron]", "Ir": "2 V at 2.56 Å, 4 Ir at 2.78 Å and 6 Y (2 at 2.94 and 4 at 3.16 Å) [icosahedron]"}, "lowest_mixture_of_other_formulas": [{"formula": "YIr2", "space_group": "Fd-3m", "share_of_atoms": 0.467, "formation_energy_eV_per_atom": -0.872, "structure_is_from": "the Materials Project"}, {"formula": "Y4Ir3", "space_group": "R-3m", "share_of_atoms": 0.311, "formation_energy_eV_per_atom": -0.859, "structure_is_from": "Alexandria"}, {"formula": "V3Ir", "space_group": "Pm-3n", "share_of_atoms": 0.222, "formation_energy_eV_per_atom": -0.563, "structure_is_from": "the Materials Project"}], "energy_above_that_mixture_meV_per_atom": -81}, "notes_on_the_results": {"notes": ["The relaxed crystal is itself among the listed phases, one built by analogy with a form of Y₂NiIr₃.", "No lower state came from starting with parallel or opposed spins."]}, "run_times": {"relaxation_and_ground_state": ["The learned potential PET-OMat, first guess at the structure, which DFT may not use (6 atoms): 10 s on 4 vCPUs (AMD EPYC).", "r²SCAN single point, 9 runs: from 6 s (6 atoms, 400 k-points, light settings) to 29 s (12 atoms, 200 k-points, spin-polarised, light settings) on 4 vCPUs (AMD EPYC), summing to 1.8 min.", "r²SCAN single point, 2 runs (12 atoms, spin-polarised, light settings): 15 s (200 k-points) and 17 s (216 k-points) on 16 vCPUs (AMD EPYC).", "r²SCAN relaxation (6 atoms, 432 k-points, 5 steps): 13 s on 4 vCPUs (AMD EPYC).", "r²SCAN relaxation (6 atoms, 10×10×10 k-mesh, 5 steps): 11 s on 16 vCPUs (AMD EPYC).", "r²SCAN single point with band energies (6 atoms, 484 k-points, bands at 247 k-points): 23 s on 4 vCPUs (AMD EPYC).", "r²SCAN single point with density of states (6 atoms, 243 k-points, 1,944-point k-mesh for the density of states): 15 s on 4 vCPUs (AMD EPYC).", "r²SCAN+SOC single point with density of states (6 atoms, 243 k-points, 1,944-point k-mesh for the density of states): 17 s on 16 vCPUs (AMD EPYC).", "Together these used 27 vCPU-minutes."]}}